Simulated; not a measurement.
{"formula": "FePt4", "space_group": "R-3m", "property": "orbital make-up of the electronic states", "method": {"name": "r²SCAN, with Löwdin's projections of the states", "program": "our DFT code", "known_error": "In our tests on 61 crystals, our DFT code and VASP agreed within 0.05 eV on a centre and 1 point on a share nine times in ten, but another choice of orbitals often changes a share by 10 to 60% of itself, and typically moves a centre by 0.1 eV, or by 0.3 for an early metal's d and 0.7 for a metal's p."}, "notes": ["Our DFT code projects the states on free atoms' orbitals, made orthogonal by Löwdin's method, and our own script averages over energy, so counts and shares are approximate.", "A shell's centre is the mean energy of the middle 80% of its filled states, over all its element's atoms, and its marks are the means around their 10% and 90% points. Its count includes its share of the bonds, so a formally empty shell has one too.", "Energies are from the Fermi level, and states are counted down to −12 eV. A shell may have gaps between its marks, so its centre is a mean and needn't be a level. Weight in a distant band can pull a mark far out, and the centre too.", "Densities of states are of both spins, and are converged to about 5%, except beside narrow peaks and in dips. Those at the Fermi level are averaged over about 0.1 eV, so beside a steep edge they take in its tail.", "The rest of the states lies in shells that aren't named, such as most elements' outer s, or in no orbital, as between the atoms. Most metals' empty p shells aren't projected on, so their neighbours' counts and shares take in part of that weight.", "These states are calculated without spin–orbit coupling, which would split Pt 5d.", "The remaining notes are on the crystal's structure and ground state.", "Another structure of this formula, one from Alexandria in space group I4/m, lies 47 meV per atom below the crystal.", "r²SCAN puts the magnetic metals Cr, Fe and Co too low in energy beside many of their compounds, so one that has been made can seem unstable, most of all where that element is among its competing phases.", "r²SCAN can give a metal moments that are too large, or that the real one lacks, and can choose the wrong order."], "values": {"filled_shells": {"Fe 3d": {"electrons_per_atom": 6.5, "centre_eV": -3.45, "lower_mark_eV": -5.7, "upper_mark_eV": -0.9}, "Pt 5d": {"electrons_per_atom": 9.0, "centre_eV": -3.48, "lower_mark_eV": -6.2, "upper_mark_eV": -0.8}}, "states_at_the_fermi_level_per_eV_per_atom": 0.94, "mean_states_per_eV_per_atom_in_ranges_from_the_fermi_level": {"−1.5 to 0 eV": 1.11, "−0.3 to 0 eV": 0.95, "0 to 0.3 eV": 0.89, "0 to 1.5 eV": 0.69}, "shares_at_the_fermi_level_percent": {"Pt 5d": 79, "Fe 3d": 13, "the rest": 8}, "states_at_the_fermi_level_per_eV_per_atom_of_its_element": {"Fe 3d": 0.61, "Pt 5d": 0.93}}, "structure": {"cell": {"a": 2.754, "c": 33.817}, "sites": [["Fe", "3a", 0, 0, 0], ["Pt", "6c", 0, 0, 0.2014], ["Pt", "6c", 0, 0, 0.3948]], "relaxed_in": "r²SCAN", "starting_structure": "a guess, made by putting other elements into another crystal's structure, and relaxing or resizing it with learned potentials"}, "ground_state": {"method": "r²SCAN", "program": "our DFT code", "energy_above_hull_meV_per_atom": 112, "magnetic_order": "ferromagnetic"}, "notes_on_the_results": {"notes": ["Within 1.5 eV of the Fermi level the density of states, per eV and atom and averaged over about 0.1 eV, is highest (1.55) at −0.40 eV. Within 1.5 eV of the Fermi level it is lowest (0.52) at +0.50 eV."]}, "run_times": {"this_property": ["Our DFT code, r²SCAN single point with density of states (5 atoms, 15×15×15 k-mesh, 27×27×27 k-mesh for the density of states, spin-polarised): 89 s on 16 vCPUs (AMD EPYC)."]}}